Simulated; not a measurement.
{"formula": "Sr2AlTe4", "space_group": "P2_1/m", "property": "Bader charges", "method": {"name": "r²SCAN+rVV10, with Bader's analysis of the density", "program": "our DFT code", "known_error": "In our tests on over 100 crystals, our DFT code's and VASP's mean charges of an element differed by 0.01 e in the median, and by about 0.3 e at most, in perchlorates, where our DFT code's match a calculation with all the electrons."}, "notes": ["Sites are numbered by element in the order of the structure's list, and are given only where an element's atoms differ by 0.05 e or more.", "A Bader charge is not an oxidation state: in a salt it's usually smaller, and in an alloy it also counts how the atoms share the space.", "Our own script averages the atoms' charges, and gives any maximum of the density on a bond between two like atoms of a non-metal or metalloid to those atoms.", "Electrons between the atoms, as in an electride, count as an atom's unless the density has a maximum there.", "The values leave out spin–orbit coupling."], "values": {"mean_charges_e": {"Sr": 1.5, "Al": 1.98, "Te": -1.24}, "charges_of_unlike_sites_e": {"Te1": -1.41, "Te2": -1.41, "Te3": -1.08}, "mean_basin_volumes_Å3": {"Sr": 20.5, "Al": 8.0, "Te": 46.0}}, "structure": {"cell": {"a": 7.944, "b": 6.603, "c": 9.298, "beta": 107.1}, "sites": [["Sr", "2e", 0.2338, 0.25, 0.4349], ["Sr", "2e", 0.2471, 0.25, 0.9356], ["Al", "2e", 0.7607, 0.25, 0.8147], ["Te", "2e", 0.9155, 0.25, 0.0982], ["Te", "2e", 0.9199, 0.25, 0.611], ["Te", "4f", 0.4942, 0.5081, 0.7444]], "relaxed_in": "r²SCAN+rVV10", "starting_structure": "a calculated one from the Alexandria database"}, "ground_state": {"method": "r²SCAN+rVV10", "program": "our DFT code", "energy_above_hull_meV_per_atom": 58, "magnetic_order": "none"}, "run_times": {"this_property": ["Our DFT code, r²SCAN+rVV10 single point with Bader charges (14 atoms, 200 k-points): 26 s on 16 vCPUs (Intel Xeon)."]}}